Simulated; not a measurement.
{"formula": "CaF2", "space_group": "Pnma", "property": "point defect", "of": {"defect": "interstitial Li"}, "method": {"name": "r²SCAN supercell at one k-point, searched from several starting structures in PBEsol, corrected for its size, and set against HSE06's band edges", "program": "VASP 6.6.1, with our DFT code for the band edges and the permittivity, and pydefect 0.10.1 for the correction", "known_error": "This sort of defect wasn't checked systematically, but donors' levels deeper than 0.1 eV were 0.4 eV from measured ones on average, and anion vacancies' 0.6 eV; formation energies were 0.5 eV off for Schottky and Frenkel pairs, nearly all in halides, and a like calculation of neutral oxygen vacancies was 0.8 eV off."}, "notes": ["Charges from +1 to −1 were calculated, in a supercell of 72 atoms whose images lie 9.8 Å apart. There, at one mean-value k-point, away from Γ, VASP relaxed nine defect structures with PBEsol, and then, with r²SCAN, the best at each charge that the defect held. A relaxation stops, often at its first step in the second functional, once it is predicted to gain under 4 meV more in the first or 8 meV in the second, and that gain is counted. One that runs out of steps may have up to 50 meV left. The size correction (after Kumagai and Oba) uses a static permittivity of 10.0 to 11.6 by axis.", "Only its likeliest places were calculated, so a lower one may have been missed. Only the nearest neighbours are listed, so longer bonds may be left out. HSE06 often makes so wide a gap too narrow, by a few tenths of an eV or, in the widest, by over 2 eV, so levels may lie further from one edge or both than is given, and one just inside the true gap may be missed. The edges' error also passes into the formation energies of charged states, and of those with a shallow or localised carrier.", "The remaining notes are on the crystal's structure and ground state.", "A real form can lie above another if it is made at high pressure or temperature. DFT can also misrank two forms, as r²SCAN puts rutile above anatase, and hcp Co above bcc.", "The gap of a halide in r²SCAN is typically 25 to 35% too narrow, by our tests."], "caution": "Some of these results are doubtful; see the notes after them.", "structure": {"cell": {"a": 5.927, "b": 3.563, "c": 6.972}, "sites": [["Ca", "4c", 0.2492, 0.25, 0.111], ["F", "4c", 0.3573, 0.25, 0.426], ["F", "4c", 0.479, 0.25, 0.8355]], "relaxed_in": "r²SCAN", "starting_structure": "a calculated one from the Materials Project"}, "values": {"host_band_gap_eV": 10.02, "stable_charges": [1, 0], "further_charges_may_be_stable": true, "transition_levels": [{"charges": "+1/0", "above_valence_band_eV": null, "below_conduction_band_eV": null}], "formation_energy_with_fermi_level_at_valence_band_top_eV": {"+1": -5.84, "0": null, "-1": 13.22}, "formation_energy_with_fermi_level_in_mid_gap_eV": -0.84, "growth_for_these_energies": {"favours_the_defect": "most", "chemical_potentials_from_elements_at_0_K_eV": {"Li": -0.03}, "in_equilibrium_with": ["solid Li₂Ca from the Materials Project", "solid LiF from the Materials Project"]}, "unpaired_electrons": {"+1": 0, "0": 1}}, "ground_state": {"method": "r²SCAN", "program": "our DFT code", "energy_above_hull_meV_per_atom": 35, "magnetic_order": "none"}, "notes_on_the_results": {"notes": ["Aligned by the mean electrostatic potential, HSE06's valence-band top lies 1.04 eV below r²SCAN's, and its conduction-band bottom 0.25 eV above r²SCAN's, whose gap is 8.73 eV with the supercell's settings. Unless it is said below, a deep level stays put while those edges move, so its depth changes by that edge's shift.", "It isn't known whether the defect can turn negative.", "At a charge of +1, it has 5 F at 1.69 to 2.00 Å. At a charge of 0 the defect has the localised electron. It is shared by two Ca, which close from 3.70 to 3.53 Å and hold 31% and 28% of its orbital.", "At a charge of −1 it or the atoms near it can rearrange, but the best such structure that was found misses being stable by 0.70 eV where it comes nearest: it has 5 F at 1.80 to 2.14 Å, and one F atom has moved 1.1 Å towards it.", "From its element at 0 K, whatever else that would form, it costs 0.03 eV less.", "The following capture's numbers are only for information, and aren't settled, since the energy of one of its two charges isn't. At a charge of 0 the defect can capture a hole from the valence-band top, which frees 8.34 eV. The atoms then move, by 4.5 amu^½ Å in mass-weighted distance, and give 2.12 eV to phonons, so the emission peaks at 6.22 eV. Of that relaxation, 0.63 eV is the correction for the cell's size, mostly for the ions' polarisation beyond it. The motion and its forces are only those within the cell. By the forces that set off that motion, the phonons' mean energy is 44 meV, and so the Huang–Rhys factor is 48. That makes the band 0.72 eV wide at half its height in the cold, and 0.86 eV at 300 K. The two states' parabolas cross 4.6 eV up, which is the classical barrier to capture without light. Any error in HSE06's gap passes into these energies.", "At a charge of 0 the electron is loosely trapped. In our tests such ones came out up to 1.1 eV deeper than in HSE06, so that charge's energy and levels aren't settled.", "These numbers aren't settled, and are only for information. With the Fermi level at the valence-band top, the formation energy came out at 2.50 eV at a charge of 0. A localised carrier's energy is from an orbital of the distorted cell without it, and moves with its band edge from r²SCAN to HSE06. Counted from the valence-band top, the runs put the level (+1/0) at 8.34 eV.", "F₂ is taken as no richer than at 1000 K and 1 bar, and all else is at 0 K. With the Fermi level less than 5.84 eV above the valence-band top its energy is below zero, so it would form until it had pushed the Fermi level back.", "The remaining notes are on the crystal's structure and ground state.", "The crystal lies 35 meV per atom above another structure of this formula, a measured one (COD 2300449) in space group Fm-3m."]}, "run_times": {"this_property": ["Our DFT code, r²SCAN single point (12 atoms, 60 k-points): 6 s on 4 vCPUs (AMD EPYC).", "Our DFT code, HSE06 single point (12 atoms, 32 k-points): 14 s on 16 vCPUs (AMD EPYC).", "Our DFT code, r²SCAN single point with band energies (12 atoms, 160 k-points, bands at 4 k-points): 9 s on 4 vCPUs (AMD EPYC).", "Our DFT code, r²SCAN DFPT Γ-point phonons, permittivity and Born charges with their ground state (12 atoms, 60 k-points, further k-points of its own for the field's response): 15 s on 16 vCPUs (AMD EPYC).", "pydefect, finite-size charge corrections, 16 runs: 2 to 3 s each on 4 vCPUs (AMD EPYC), summing to 37 s.", "Its runs, timed or not, include those on the perfect crystal, and any on an element, but not those behind its hull of competing phases."]}}